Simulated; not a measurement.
{"formula": "CeIr3Si2", "space_group": "P6/mmm", "property": "Mössbauer parameters", "of": {"nucleus": "193Ir"}, "method": {"name": "r²SCAN", "program": "dft", "known_error": "These runs use the DFT code's usual PAW data, as the ground state did."}, "notes": ["The hyperfine field rests on the calculated magnetic order, leaves out its orbital and dipolar parts, which can be as large, and isn't given as a value. It has hardly been tested at this nucleus, and may be several times off.", "Spin–orbit coupling is left out, which can move the gradients at and beside Ce and Ir. In our tests it moved some heavy elements' by next to nothing, and Bi's in Bi₂Se₃ by over half.", "The gradients are those of the magnetic state, whose order, uneven filling of the orbitals or slight distortion can give a site a gradient or an asymmetry that the structure's symmetry forbids.", "A range runs over a site's atoms, which the magnetic state makes differ.", "The remaining notes are on the crystal's structure and ground state.", "A real form can lie above another if it is made at high pressure or temperature. DFT can also misrank two forms, as r²SCAN puts rutile above anatase, and hcp Co above bcc.", "r²SCAN leaves the 4f electron of trivalent Ce at the Fermi level, which can make an insulator a metal. A partly filled 4f shell has several states in r²SCAN, and a calculation can end in one that is up to 0.1 eV per atom above the lowest.", "r²SCAN can give a metal moments that are too large, or that the real one lacks, and can choose the wrong order."], "structure": {"cell": {"a": 5.596, "c": 3.664}, "sites": [["Ce", "1a", 0, 0, 0], ["Ir", "3g", 0.5, 0, 0.5], ["Si", "2c", "1/3", "2/3", 0]], "relaxed_in": "r²SCAN", "starting_structure": "a calculated one from the Materials Project"}, "values": {"sites": {"Ir": {"isomer_shift_mm_per_s": -0.05, "quadrupole_splitting_mm_per_s": {"from": 1.56, "to": 1.61}, "Vzz_1e21_V_per_m2": {"from": 9.55, "to": 9.92}, "asymmetry": {"from": 0.56, "to": 0.6}, "Vzz_axis": "along c", "contact_hyperfine_field_T": null}}}, "ground_state": {"method": "r²SCAN", "program": "dft", "energy_above_hull_meV_per_atom": 63, "magnetic_order": "antiferromagnetic"}, "notes_on_the_results": {"notes": ["The parameters are for atoms at rest. Velocities are for the γ ray of 73 keV. The splitting has the sign of eQVzz, for the ground level's tabulated quadrupole moment Q of +751 mb (Stone, IAEA, INDC(NDS)-0833, 2021).", "At Ir, a coarser mesh of k-points changes the quadrupole splitting by 0.14 mm/s.", "At Ir the calculation gives a contact hyperfine field of size 0.0 to 3.2 T.", "By Löwdin's projections in the DFT code, Ir's d orbitals hold 8.08 electrons, and dxy + dx²−y² − (dxz + dyz)/2 − dz² is −0.07, with z along the axis of Vzz. These counts move charge from anions to cations, so they compare only between sites with like neighbours, and to about 0.03 electron. A positive imbalance makes Vzz more positive, but uneven p orbitals, which aren't counted, often outweigh it.", "The isomer shift is against Ir metal, from the density at the nucleus by a straight line that is fitted to the measured shifts of 7 sites. So few sites make the known error itself unsure, and five of them are complex ions, which we calculated in salts of our own choice.", "The remaining notes are on the crystal's structure and ground state.", "Another structure of this formula, a measured one (COD 1008679) in space group Imma, lies 35 meV per atom below the crystal."]}, "run_times": {"this_property": ["r²SCAN single point with electric field gradients (24 atoms, 576 k-points, spin-polarised): 17 min on 16 vCPUs (Intel Xeon).", "r²SCAN single point with electric field gradients on a coarser k-mesh as a check (24 atoms, 256 k-points, spin-polarised): 8.4 min on 16 vCPUs (Intel Xeon).", "r²SCAN single point (24 atoms, 576 k-points, spin-polarised): 11 min on 16 vCPUs (AMD EPYC).", "Together these used 9.9 vCPU-hours."]}}